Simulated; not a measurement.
{"material": "amorphous Al₀.₈Ta₀.₂O₁.₇ on 4H-SiC", "family": "amorphous insulators on GaN and silicon carbide", "design": {"channel": "4H-SiC", "host": "Al", "guest": "Ta", "share": 0.2, "nitrogen": 0}, "what": "one periodic stack of amorphous Al₀.₈Ta₀.₂O₁.₇ and 4H-SiC(0001), with two interfaces", "formula": "Al32Ta8C120H24O80Si120", "method": "Quenched from the melt with the learned potential PET-MAD, and partly relaxed in r²SCAN with the channel's inner planes held. The barriers use this stack's line-up, HSE06 edges for the channel, and dielectric-dependent PBE0 edges for the vibrating glass. The channel is two mirrored halves, whose backs are capped with hydrogen and face each other across a gap.", "check_against_measurements": {"summary": "Barriers for holes were compared with 18 photoemission values from three groups, mostly of simple oxides on GaN. A change of insulator within one group's values was 0.63 eV off, against 1.03 eV for predicting no change, but among the metal oxides alone it was hardly better than predicting no change. Barriers for electrons failed the same check (1.6 eV off, no better than no change), and oxynitrides, the interface's own dipole and the other properties are unchecked.", "properties": {"barrier for holes": {"bar": "missed, with an error in a change of 0.63 eV, where 0.5 was allowed and predicting no change gives 1.03", "least_change_taken_as_resolved": "0.65 eV"}}, "failed": {"barrier for electrons": "an error in a change of 1.63 eV, against a bar of 0.50 and 1.60 for predicting no change"}}, "known_limit": "Against 12 measured cases on GaN and SiC, ten of this method's conduction edges were within about 0.8 eV, as often high as low. MgO's was about 3 eV too low, and that of an oxide of Al and Ti 1.5 eV too high. So a change in the barrier for electrons between insulators was no better than predicting none.", "caveats": ["By our own rule, a cell is partly crystallised if its cations' strongest Bragg peak is over half a perfect crystal's. Glassy ones have 0.15 to 0.4 of it, and some lie between.", "The hybrid's gaps of these glasses can miss those of real films by about 2 eV either way. Silica's is 9.9 eV against a measured 8.9 (Afanas'ev and Stesmans, 2000), and MgO's barriers on GaN are 2.3 eV for holes and 0.1 for electrons, against a measured 1.2 and 2.8 (Supardan and colleagues, 2019)."], "against_photoemission": "This very pair wasn't compared. In the check's Al₂O₃ on 4H-SiC, the insulator's conduction edge over the channel's valence edge is 0.82 eV below one group's measured value, and the barrier for holes is 0.71 eV above one group's measured value. This design may miss by another amount.", "quench_ps": 13.8, "partly_crystallised": false, "strongest_bragg_peak_of_the_cations": 0.209, "barriers_ev": {"electrons": 1.012, "holes": 2.952}, "r2scan_gap_at_one_k_point_ev": 3.144, "largest_force_left_ev_angstrom": 0.068, "structure_from_learned_potential": {"lattice_angstrom": [[9.228, 5.328, 0.0], [-9.228, 5.328, 0.0], [0.0, 0.0, 45.279]], "sites_fractional": [["Si", 0.0038, 0.5043, 0.6063], ["Si", 0.1658, 0.8346, 0.6035], ["Si", 0.9972, 0.9976, 0.6047], ["Si", 0.1654, 0.3352, 0.6042], ["Si", 0.3347, 0.6725, 0.6053], ["Si", 0.3257, 0.1671, 0.6032], ["Si", 0.5012, 0.5094, 0.6059], ["Si", 0.6693, 0.8369, 0.6037], ["Si", 0.4962, 0.01, 0.6091], ["Si", 0.6617, 0.3329, 0.6064], ["Si", 0.829, 0.6599, 0.6054], ["Si", 0.836, 0.167, 0.6072], ["C", 0.1674, 0.6694, 0.5906], ["C", 0.3318, 0.0024, 0.5908], ["C", 0.1608, 0.1665, 0.5904], ["C", 0.3337, 0.5036, 0.5919], ["C", 0.5018, 0.8415, 0.593], ["C", 0.4973, 0.3374, 0.5921], ["C", 0.6668, 0.6691, 0.5906], ["C", 0.8345, 0.0027, 0.5911], ["C", 0.6671, 0.1685, 0.5937], ["C", 0.8319, 0.4958, 0.5919], ["C", 0.9965, 0.8308, 0.5915], ["C", 0.9984, 0.3349, 0.5921], ["Si", 0.1666, 0.6669, 0.5494], ["Si", 0.3337, 0.0, 0.5495], ["Si", 0.1652, 0.1664, 0.5491], ["Si", 0.3337, 0.5008, 0.5498], ["Si", 0.5001, 0.8356, 0.5504], ["Si", 0.5, 0.3346, 0.5499], ["Si", 0.6665, 0.6667, 0.5494], ["Si", 0.8337, 0.0008, 0.5495], ["Si", 0.6669, 0.1669, 0.5508], ["Si", 0.833, 0.4986, 0.5501], ["Si", 0.999, 0.8326, 0.5496], ["Si", 0.999, 0.3334, 0.5501], ["C", 0.1667, 0.5, 0.5358], ["C", 0.3333, 0.8333, 0.5358], ["C", 0.1667, 1.0, 0.5358], ["C", 0.3333, 0.3333, 0.5358], ["C", 0.5, 0.6667, 0.5358], ["C", 0.5, 0.1667, 0.5358], ["C", 0.6667, 0.5, 0.5358], ["C", 0.8333, 0.8333, 0.5358], ["C", 0.6667, 1.0, 0.5358], ["C", 0.8333, 0.3333, 0.5358], ["C", 0.0, 0.6667, 0.5358], ["C", 0.0, 0.1667, 0.5358], ["Si", 0.1667, 0.5, 0.494], ["Si", 0.3333, 0.8333, 0.494], ["Si", 0.1667, 1.0, 0.494], ["Si", 0.3333, 0.3333, 0.494], ["Si", 0.5, 0.6667, 0.494], ["Si", 0.5, 0.1667, 0.494], ["Si", 0.6667, 0.5, 0.494], ["Si", 0.8333, 0.8333, 0.494], ["Si", 0.6667, 1.0, 0.494], ["Si", 0.8333, 0.3333, 0.494], ["Si", 0.0, 0.6667, 0.494], ["Si", 0.0, 0.1667, 0.494], ["C", 0.1667, 0.6667, 0.4801], ["C", 0.3333, 0.0, 0.4801], ["C", 0.1667, 0.1667, 0.4801], ["C", 0.3333, 0.5, 0.4801], ["C", 0.5, 0.8333, 0.4801], ["C", 0.5, 0.3333, 0.4801], ["C", 0.6667, 0.6667, 0.4801], ["C", 0.8333, 0.0, 0.4801], ["C", 0.6667, 0.1667, 0.4801], ["C", 0.8333, 0.5, 0.4801], ["C", 0.0, 0.8333, 0.4801], ["C", 0.0, 0.3333, 0.4801], ["Si", 0.1667, 0.6667, 0.4384], ["Si", 0.3333, 0.0, 0.4384], ["Si", 0.1667, 0.1667, 0.4384], ["Si", 0.3333, 0.5, 0.4384], ["Si", 0.5, 0.8333, 0.4384], ["Si", 0.5, 0.3333, 0.4384], ["Si", 0.6667, 0.6667, 0.4384], ["Si", 0.8333, 0.0, 0.4384], ["Si", 0.6667, 0.1667, 0.4384], ["Si", 0.8333, 0.5, 0.4384], ["Si", 0.0, 0.8333, 0.4384], ["Si", 0.0, 0.3333, 0.4384], ["C", 1.0, 0.5, 0.4246], ["C", 0.1667, 0.8333, 0.4246], ["C", 0.0, 0.0, 0.4246], ["C", 0.1667, 0.3333, 0.4246], ["C", 0.3333, 0.6667, 0.4246], ["C", 0.3333, 0.1667, 0.4246], ["C", 0.5, 0.5, 0.4246], ["C", 0.6667, 0.8333, 0.4246], ["C", 0.5, 1.0, 0.4246], ["C", 0.6667, 0.3333, 0.4246], ["C", 0.8333, 0.6667, 0.4246], ["C", 0.8333, 0.1667, 0.4246], ["Si", 1.0, 0.5, 0.3828], ["Si", 0.1667, 0.8333, 0.3828], ["Si", 0.0, 0.0, 0.3828], ["Si", 0.1667, 0.3333, 0.3828], ["Si", 0.3333, 0.6667, 0.3828], ["Si", 0.3333, 0.1667, 0.3828], ["Si", 0.5, 0.5, 0.3828], ["Si", 0.6667, 0.8333, 0.3828], ["Si", 0.5, 1.0, 0.3828], ["Si", 0.6667, 0.3333, 0.3828], ["Si", 0.8333, 0.6667, 0.3828], ["Si", 0.8333, 0.1667, 0.3828], ["C", 0.1667, 0.6667, 0.3689], ["C", 0.3333, 0.0, 0.3689], ["C", 0.1667, 0.1667, 0.3689], ["C", 0.3333, 0.5, 0.3689], ["C", 0.5, 0.8333, 0.3689], ["C", 0.5, 0.3333, 0.3689], ["C", 0.6667, 0.6667, 0.3689], ["C", 0.8333, 0.0, 0.3689], ["C", 0.6667, 0.1667, 0.3689], ["C", 0.8333, 0.5, 0.3689], ["C", 0.0, 0.8333, 0.3689], ["C", 0.0, 0.3333, 0.3689], ["H", 0.1667, 0.6667, 0.3452], ["H", 0.3333, 0.0, 0.3452], ["H", 0.1667, 0.1667, 0.3452], ["H", 0.3333, 0.5, 0.3452], ["H", 0.5, 0.8333, 0.3452], ["H", 0.5, 0.3333, 0.3452], ["H", 0.6667, 0.6667, 0.3452], ["H", 0.8333, 0.0, 0.3452], ["H", 0.6667, 0.1667, 0.3452], ["H", 0.8333, 0.5, 0.3452], ["H", 0.0, 0.8333, 0.3452], ["H", 0.0, 0.3333, 0.3452], ["Si", 0.008, 0.5092, 0.0002], ["Si", 0.1728, 0.8389, 0.0016], ["Si", 0.0089, 0.0038, 0.9984], ["Si", 0.1665, 0.336, 0.9994], ["Si", 0.3369, 0.6768, 0.9991], ["Si", 0.3406, 0.1766, 0.0005], ["Si", 0.5062, 0.5079, 0.9997], ["Si", 0.6628, 0.8348, 0.9981], ["Si", 0.5058, 0.0077, 1.0], ["Si", 0.6672, 0.3403, 0.9994], ["Si", 0.8378, 0.6774, 0.9991], ["Si", 0.8381, 0.1766, 0.0007], ["C", 0.1713, 0.6722, 0.0149], ["C", 0.3387, 0.0082, 0.0137], ["C", 0.1697, 0.1713, 0.0135], ["C", 0.3351, 0.5052, 0.0118], ["C", 0.5032, 0.8391, 0.0141], ["C", 0.5034, 0.341, 0.0147], ["C", 0.67, 0.6741, 0.0138], ["C", 0.8363, 0.0028, 0.0108], ["C", 0.6705, 0.1747, 0.0139], ["C", 0.8375, 0.5072, 0.0122], ["C", 0.0047, 0.839, 0.014], ["C", 0.005, 0.3408, 0.0145], ["Si", 0.1675, 0.6672, 0.056], ["Si", 0.3344, 0.0016, 0.0556], ["Si", 0.1669, 0.1673, 0.0554], ["Si", 0.3334, 0.5008, 0.0548], ["Si", 0.5007, 0.834, 0.0555], ["Si", 0.5005, 0.3346, 0.0558], ["Si", 0.6671, 0.6681, 0.0554], ["Si", 0.8336, 0.9998, 0.0545], ["Si", 0.6671, 0.1682, 0.0555], ["Si", 0.8339, 0.5012, 0.0549], ["Si", 0.0004, 0.8343, 0.0556], ["Si", 0.0011, 0.3349, 0.0558], ["C", 0.1667, 0.5, 0.0694], ["C", 0.3333, 0.8333, 0.0694], ["C", 0.1667, 1.0, 0.0694], ["C", 0.3333, 0.3333, 0.0694], ["C", 0.5, 0.6667, 0.0694], ["C", 0.5, 0.1667, 0.0694], ["C", 0.6667, 0.5, 0.0694], ["C", 0.8333, 0.8333, 0.0694], ["C", 0.6667, 1.0, 0.0694], ["C", 0.8333, 0.3333, 0.0694], ["C", 0.0, 0.6667, 0.0694], ["C", 0.0, 0.1667, 0.0694], ["Si", 0.1667, 0.5, 0.1112], ["Si", 0.3333, 0.8333, 0.1112], ["Si", 0.1667, 1.0, 0.1112], ["Si", 0.3333, 0.3333, 0.1112], ["Si", 0.5, 0.6667, 0.1112], ["Si", 0.5, 0.1667, 0.1112], ["Si", 0.6667, 0.5, 0.1112], ["Si", 0.8333, 0.8333, 0.1112], ["Si", 0.6667, 1.0, 0.1112], ["Si", 0.8333, 0.3333, 0.1112], ["Si", 0.0, 0.6667, 0.1112], ["Si", 0.0, 0.1667, 0.1112], ["C", 0.1667, 0.6667, 0.1251], ["C", 0.3333, 0.0, 0.1251], ["C", 0.1667, 0.1667, 0.1251], ["C", 0.3333, 0.5, 0.1251], ["C", 0.5, 0.8333, 0.1251], ["C", 0.5, 0.3333, 0.1251], ["C", 0.6667, 0.6667, 0.1251], ["C", 0.8333, 0.0, 0.1251], ["C", 0.6667, 0.1667, 0.1251], ["C", 0.8333, 0.5, 0.1251], ["C", 0.0, 0.8333, 0.1251], ["C", 0.0, 0.3333, 0.1251], ["Si", 0.1667, 0.6667, 0.1668], ["Si", 0.3333, 0.0, 0.1668], ["Si", 0.1667, 0.1667, 0.1668], ["Si", 0.3333, 0.5, 0.1668], ["Si", 0.5, 0.8333, 0.1668], ["Si", 0.5, 0.3333, 0.1668], ["Si", 0.6667, 0.6667, 0.1668], ["Si", 0.8333, 0.0, 0.1668], ["Si", 0.6667, 0.1667, 0.1668], ["Si", 0.8333, 0.5, 0.1668], ["Si", 0.0, 0.8333, 0.1668], ["Si", 0.0, 0.3333, 0.1668], ["C", 1.0, 0.5, 0.1806], ["C", 0.1667, 0.8333, 0.1806], ["C", 0.0, 0.0, 0.1806], ["C", 0.1667, 0.3333, 0.1806], ["C", 0.3333, 0.6667, 0.1806], ["C", 0.3333, 0.1667, 0.1806], ["C", 0.5, 0.5, 0.1806], ["C", 0.6667, 0.8333, 0.1806], ["C", 0.5, 1.0, 0.1806], ["C", 0.6667, 0.3333, 0.1806], ["C", 0.8333, 0.6667, 0.1806], ["C", 0.8333, 0.1667, 0.1806], ["Si", 1.0, 0.5, 0.2224], ["Si", 0.1667, 0.8333, 0.2224], ["Si", 0.0, 0.0, 0.2224], ["Si", 0.1667, 0.3333, 0.2224], ["Si", 0.3333, 0.6667, 0.2224], ["Si", 0.3333, 0.1667, 0.2224], ["Si", 0.5, 0.5, 0.2224], ["Si", 0.6667, 0.8333, 0.2224], ["Si", 0.5, 1.0, 0.2224], ["Si", 0.6667, 0.3333, 0.2224], ["Si", 0.8333, 0.6667, 0.2224], ["Si", 0.8333, 0.1667, 0.2224], ["C", 0.1667, 0.6667, 0.2364], ["C", 0.3333, 0.0, 0.2364], ["C", 0.1667, 0.1667, 0.2364], ["C", 0.3333, 0.5, 0.2364], ["C", 0.5, 0.8333, 0.2364], ["C", 0.5, 0.3333, 0.2364], ["C", 0.6667, 0.6667, 0.2364], ["C", 0.8333, 0.0, 0.2364], ["C", 0.6667, 0.1667, 0.2364], ["C", 0.8333, 0.5, 0.2364], ["C", 0.0, 0.8333, 0.2364], ["C", 0.0, 0.3333, 0.2364], ["H", 0.1667, 0.6667, 0.26], ["H", 0.3333, 0.0, 0.26], ["H", 0.1667, 0.1667, 0.26], ["H", 0.3333, 0.5, 0.26], ["H", 0.5, 0.8333, 0.26], ["H", 0.5, 0.3333, 0.26], ["H", 0.6667, 0.6667, 0.26], ["H", 0.8333, 0.0, 0.26], ["H", 0.6667, 0.1667, 0.26], ["H", 0.8333, 0.5, 0.26], ["H", 0.0, 0.8333, 0.26], ["H", 0.0, 0.3333, 0.26], ["O", 0.136, 0.8043, 0.8033], ["O", 0.7375, 0.4582, 0.7228], ["O", 0.9161, 0.2678, 0.8244], ["Al", 0.4165, 0.4583, 0.705], ["Al", 0.5495, 0.493, 0.7782], ["Al", 0.1409, 0.9478, 0.7777], ["O", 0.1727, 0.539, 0.8079], ["O", 0.9901, 0.3962, 0.697], ["Al", 0.2168, 0.5366, 0.8759], ["O", 0.0316, 0.524, 0.6419], ["O", 0.1406, 0.5243, 0.9139], ["O", 0.335, 0.2791, 0.8558], ["Al", 0.9877, 0.4272, 0.8029], ["Al", 0.1833, 0.6817, 0.6578], ["O", 0.7834, 0.2304, 0.8711], ["O", 0.3417, 0.7032, 0.9633], ["O", 0.4839, 0.0423, 0.6442], ["Al", 0.7748, 0.8163, 0.7763], ["O", 0.4764, 0.8922, 0.7219], ["O", 0.3455, 0.1987, 0.964], ["O", 0.4226, 0.5069, 0.8022], ["O", 0.9401, 0.1751, 0.9119], ["O", 0.2799, 0.052, 0.6868], ["O", 0.8231, 0.8516, 0.9176], ["Al", 0.6515, 0.4902, 0.6605], ["O", 0.8489, 0.7972, 0.742], ["O", 0.5993, 0.1425, 0.8221], ["Al", 0.1939, 0.1873, 0.9445], ["Al", 0.4442, 0.4673, 0.8442], ["Al", 0.1287, 0.957, 0.6624], ["O", 0.6275, 0.3281, 0.6434], ["O", 0.9935, 0.9847, 0.6417], ["O", 0.4833, 0.4576, 0.7407], ["Ta", 0.527, 0.3611, 0.933], ["O", 0.1471, 0.313, 0.9625], ["O", 0.856, 0.2063, 0.9656], ["Al", 0.6052, 0.7116, 0.6693], ["Al", 0.2605, 0.0436, 0.7257], ["Al", 0.6824, 0.1872, 0.9047], ["O", 0.4471, 0.8163, 0.8105], ["O", 0.5169, 0.009, 0.9646], ["O", 0.0435, 0.0129, 0.9618], ["Al", 0.602, 0.9842, 0.8034], ["Ta", 0.0727, 0.2976, 0.6775], ["Al", 0.693, 0.6884, 0.9417], ["O", 0.7325, 0.2081, 0.7251], ["O", 0.544, 0.2297, 0.9082], ["O", 0.233, 0.355, 0.7002], ["O", 0.839, 0.7052, 0.9636], ["O", 0.1532, 0.6483, 0.8604], ["O", 0.5681, 0.3352, 0.7752], ["O", 0.0064, 0.8376, 0.6894], ["O", 0.8437, 0.0121, 0.8621], ["Ta", 0.8867, 0.4026, 0.7296], ["Ta", 0.1046, 0.7798, 0.8433], ["O", 0.7201, 0.6348, 0.7909], ["O", 0.0651, 0.7785, 0.9154], ["Al", 0.2766, 0.7708, 0.728], ["O", 0.8474, 0.4593, 0.8192], ["O", 0.7018, 0.8782, 0.6924], ["O", 0.6423, 0.5411, 0.9162], ["O", 0.6895, 0.8426, 0.6402], ["Ta", 0.3531, 0.6417, 0.7909], ["Ta", 0.9784, 0.3395, 0.9357], ["O", 0.1626, 0.3325, 0.6402], ["Al", 0.2333, 0.1216, 0.8343], ["Ta", 0.8765, 0.6948, 0.7138], ["Al", 0.8311, 0.9934, 0.6641], ["Al", 0.5545, 0.3416, 0.7312], ["O", 0.7035, 0.6288, 0.6882], ["O", 0.5973, 0.7632, 0.7594], ["O", 0.2297, 0.8875, 0.7463], ["O", 0.2097, 0.7097, 0.694], ["O", 0.3328, 0.3279, 0.9187], ["Al", 0.5618, 0.0688, 0.7348], ["Ta", 0.1797, 0.7118, 0.9341], ["O", 0.3023, 0.1549, 0.6389], ["O", 0.47, 0.6393, 0.6977], ["O", 0.6073, 0.4735, 0.8398], ["O", 0.5233, 0.5383, 0.6431], ["O", 0.1618, 0.0777, 0.7507], ["Al", 0.4409, 0.1708, 0.6629], ["O", 0.3831, 0.567, 0.8631], ["O", 0.9729, 0.1093, 0.6889], ["O", 0.176, 0.8305, 0.9661], ["O", 0.123, 0.3384, 0.874], ["O", 0.6347, 0.8139, 0.9605], ["O", 0.957, 0.9098, 0.7946], ["O", 0.6494, 0.0029, 0.9131], ["O", 0.9511, 0.3842, 0.7662], ["Al", 0.571, 0.7948, 0.7218], ["O", 0.5292, 0.5217, 0.9639], ["O", 0.3325, 0.6815, 0.6409], ["O", 0.0741, 0.1325, 0.834], ["O", 0.7489, 0.9508, 0.803], ["O", 0.6444, 0.344, 0.964], ["Al", 0.5097, 0.8777, 0.9409], ["O", 0.0332, 0.5189, 0.9638], ["Al", 0.7728, 0.579, 0.8239], ["Al", 0.4931, 0.1646, 0.7925], ["Al", 0.9507, 0.2102, 0.8595], ["O", 0.8512, 0.1511, 0.6434], ["O", 0.3561, 0.8204, 0.916], ["Al", 0.9062, 0.987, 0.8242], ["O", 0.5497, 0.0528, 0.7731], ["O", 0.8257, 0.3475, 0.9212], ["O", 0.1627, 0.8317, 0.6406], ["O", 0.4999, 0.3536, 0.6884], ["O", 0.2009, 0.97, 0.8559], ["O", 0.2973, 0.6529, 0.7532], ["O", 0.8076, 0.6263, 0.6403], ["Al", 0.7605, 0.2826, 0.8364], ["Al", 0.0077, 0.902, 0.9267], ["O", 0.988, 0.6176, 0.7309], ["Al", 0.8052, 0.9931, 0.9013], ["Al", 0.2217, 0.2491, 0.8871], ["O", 0.4571, 0.1526, 0.7291], ["O", 0.9072, 0.7221, 0.8448], ["O", 0.1263, 0.0828, 0.9098], ["O", 0.3089, 0.0979, 0.8016]]}, "structure_after_r2scan": {"lattice_angstrom": [[9.228, 5.328, 0.0], [-9.228, 5.328, 0.0], [0.0, 0.0, 45.279]], "sites_fractional": [["Si", 0.0008, 0.499, 0.6055], ["Si", 0.1644, 0.8296, 0.6035], ["Si", 0.9968, 0.9927, 0.6049], ["Si", 0.163, 0.3303, 0.6048], ["Si", 0.3335, 0.668, 0.6054], ["Si", 0.3278, 0.1671, 0.6041], ["Si", 0.501, 0.5022, 0.6048], ["Si", 0.6655, 0.8305, 0.6039], ["Si", 0.4934, 0.0076, 0.61], ["Si", 0.6661, 0.3313, 0.6055], ["Si", 0.8327, 0.6626, 0.6035], ["Si", 0.8337, 0.1602, 0.6075], ["C", 0.1668, 0.6654, 0.5905], ["C", 0.3301, 0.9996, 0.5916], ["C", 0.1606, 0.1634, 0.591], ["C", 0.3326, 0.4991, 0.5923], ["C", 0.4999, 0.8382, 0.5934], ["C", 0.4992, 0.3336, 0.5915], ["C", 0.6657, 0.6657, 0.5901], ["C", 0.8326, 0.9967, 0.5915], ["C", 0.6665, 0.1639, 0.5939], ["C", 0.833, 0.496, 0.5909], ["C", 0.9989, 0.8302, 0.5906], ["C", 0.9962, 0.3296, 0.5921], ["Si", 0.1667, 0.6664, 0.5494], ["Si", 0.3333, 0.9996, 0.5499], ["Si", 0.165, 0.1657, 0.5495], ["Si", 0.3333, 0.4998, 0.5499], ["Si", 0.4998, 0.8353, 0.5506], ["Si", 0.5001, 0.3338, 0.5498], ["Si", 0.6663, 0.6662, 0.5491], ["Si", 0.8335, 0.9998, 0.5497], ["Si", 0.6667, 0.1657, 0.5508], ["Si", 0.8333, 0.4988, 0.5496], ["Si", 0.9999, 0.8329, 0.5492], ["Si", 0.9985, 0.3322, 0.5501], ["C", 0.1667, 0.5, 0.5358], ["C", 0.3333, 0.8333, 0.5358], ["C", 0.1667, 1.0, 0.5358], ["C", 0.3333, 0.3333, 0.5358], ["C", 0.5, 0.6667, 0.5358], ["C", 0.5, 0.1667, 0.5358], ["C", 0.6667, 0.5, 0.5358], ["C", 0.8333, 0.8333, 0.5358], ["C", 0.6667, 1.0, 0.5358], ["C", 0.8333, 0.3333, 0.5358], ["C", 0.0, 0.6667, 0.5358], ["C", 0.0, 0.1667, 0.5358], ["Si", 0.1667, 0.5, 0.494], ["Si", 0.3333, 0.8333, 0.494], ["Si", 0.1667, 1.0, 0.494], ["Si", 0.3333, 0.3333, 0.494], ["Si", 0.5, 0.6667, 0.494], ["Si", 0.5, 0.1667, 0.494], ["Si", 0.6667, 0.5, 0.494], ["Si", 0.8333, 0.8333, 0.494], ["Si", 0.6667, 1.0, 0.494], ["Si", 0.8333, 0.3333, 0.494], ["Si", 0.0, 0.6667, 0.494], ["Si", 0.0, 0.1667, 0.494], ["C", 0.1667, 0.6667, 0.4801], ["C", 0.3333, 0.0, 0.4801], ["C", 0.1667, 0.1667, 0.4801], ["C", 0.3333, 0.5, 0.4801], ["C", 0.5, 0.8333, 0.4801], ["C", 0.5, 0.3333, 0.4801], ["C", 0.6667, 0.6667, 0.4801], ["C", 0.8333, 0.0, 0.4801], ["C", 0.6667, 0.1667, 0.4801], ["C", 0.8333, 0.5, 0.4801], ["C", 0.0, 0.8333, 0.4801], ["C", 0.0, 0.3333, 0.4801], ["Si", 0.1667, 0.6667, 0.4384], ["Si", 0.3333, 0.0, 0.4384], ["Si", 0.1667, 0.1667, 0.4384], ["Si", 0.3333, 0.5, 0.4384], ["Si", 0.5, 0.8333, 0.4384], ["Si", 0.5, 0.3333, 0.4384], ["Si", 0.6667, 0.6667, 0.4384], ["Si", 0.8333, 0.0, 0.4384], ["Si", 0.6667, 0.1667, 0.4384], ["Si", 0.8333, 0.5, 0.4384], ["Si", 0.0, 0.8333, 0.4384], ["Si", 0.0, 0.3333, 0.4384], ["C", 1.0, 0.5, 0.4246], ["C", 0.1667, 0.8333, 0.4246], ["C", 0.0, 0.0, 0.4246], ["C", 0.1667, 0.3333, 0.4246], ["C", 0.3333, 0.6667, 0.4246], ["C", 0.3333, 0.1667, 0.4246], ["C", 0.5, 0.5, 0.4246], ["C", 0.6667, 0.8333, 0.4246], ["C", 0.5, 1.0, 0.4246], ["C", 0.6667, 0.3333, 0.4246], ["C", 0.8333, 0.6667, 0.4246], ["C", 0.8333, 0.1667, 0.4246], ["Si", 1.0, 0.5, 0.3828], ["Si", 0.1667, 0.8333, 0.3828], ["Si", 0.0, 0.0, 0.3828], ["Si", 0.1667, 0.3333, 0.3828], ["Si", 0.3333, 0.6667, 0.3828], ["Si", 0.3333, 0.1667, 0.3828], ["Si", 0.5, 0.5, 0.3828], ["Si", 0.6667, 0.8333, 0.3828], ["Si", 0.5, 1.0, 0.3828], ["Si", 0.6667, 0.3333, 0.3828], ["Si", 0.8333, 0.6667, 0.3828], ["Si", 0.8333, 0.1667, 0.3828], ["C", 0.1667, 0.6667, 0.3689], ["C", 0.3333, 0.0, 0.3689], ["C", 0.1667, 0.1667, 0.3689], ["C", 0.3333, 0.5, 0.3689], ["C", 0.5, 0.8333, 0.3689], ["C", 0.5, 0.3333, 0.3689], ["C", 0.6667, 0.6667, 0.3689], ["C", 0.8333, 0.0, 0.3689], ["C", 0.6667, 0.1667, 0.3689], ["C", 0.8333, 0.5, 0.3689], ["C", 0.0, 0.8333, 0.3689], ["C", 0.0, 0.3333, 0.3689], ["H", 0.1667, 0.6667, 0.3452], ["H", 0.3333, 0.0, 0.3452], ["H", 0.1667, 0.1667, 0.3452], ["H", 0.3333, 0.5, 0.3452], ["H", 0.5, 0.8333, 0.3452], ["H", 0.5, 0.3333, 0.3452], ["H", 0.6667, 0.6667, 0.3452], ["H", 0.8333, 0.0, 0.3452], ["H", 0.6667, 0.1667, 0.3452], ["H", 0.8333, 0.5, 0.3452], ["H", 0.0, 0.8333, 0.3452], ["H", 0.0, 0.3333, 0.3452], ["Si", 0.0052, 0.5025, 0.0002], ["Si", 0.1691, 0.8326, 0.001], ["Si", 0.0047, 0.9978, 0.9996], ["Si", 0.1634, 0.3292, 0.9997], ["Si", 0.3341, 0.6708, 0.9998], ["Si", 0.3373, 0.1705, 0.001], ["Si", 0.5032, 0.502, 0.0], ["Si", 0.6601, 0.8291, 0.9986], ["Si", 0.5027, 0.0019, 0.0], ["Si", 0.6639, 0.334, 0.9995], ["Si", 0.8362, 0.6719, 0.9994], ["Si", 0.8342, 0.1713, 0.0014], ["C", 0.1682, 0.667, 0.0148], ["C", 0.3353, 0.0022, 0.0135], ["C", 0.1674, 0.1661, 0.014], ["C", 0.3326, 0.4998, 0.0119], ["C", 0.5007, 0.8342, 0.0143], ["C", 0.5009, 0.3359, 0.0148], ["C", 0.6682, 0.6689, 0.0138], ["C", 0.8333, 0.9985, 0.0112], ["C", 0.6668, 0.1693, 0.0142], ["C", 0.8351, 0.5019, 0.012], ["C", 0.0023, 0.8334, 0.0143], ["C", 0.0026, 0.3355, 0.0147], ["Si", 0.1669, 0.6665, 0.0559], ["Si", 0.3337, 0.0004, 0.0554], ["Si", 0.1666, 0.1665, 0.0556], ["Si", 0.3329, 0.4998, 0.0549], ["Si", 0.5003, 0.8333, 0.0556], ["Si", 0.5001, 0.3337, 0.0559], ["Si", 0.6669, 0.6673, 0.0554], ["Si", 0.8329, 0.9989, 0.0547], ["Si", 0.6663, 0.1673, 0.0556], ["Si", 0.8336, 0.5003, 0.0549], ["Si", 0.0002, 0.8332, 0.0557], ["Si", 0.0009, 0.3342, 0.0559], ["C", 0.1667, 0.5, 0.0694], ["C", 0.3333, 0.8333, 0.0694], ["C", 0.1667, 1.0, 0.0694], ["C", 0.3333, 0.3333, 0.0694], ["C", 0.5, 0.6667, 0.0694], ["C", 0.5, 0.1667, 0.0694], ["C", 0.6667, 0.5, 0.0694], ["C", 0.8333, 0.8333, 0.0694], ["C", 0.6667, 1.0, 0.0694], ["C", 0.8333, 0.3333, 0.0694], ["C", 0.0, 0.6667, 0.0694], ["C", 0.0, 0.1667, 0.0694], ["Si", 0.1667, 0.5, 0.1112], ["Si", 0.3333, 0.8333, 0.1112], ["Si", 0.1667, 1.0, 0.1112], ["Si", 0.3333, 0.3333, 0.1112], ["Si", 0.5, 0.6667, 0.1112], ["Si", 0.5, 0.1667, 0.1112], ["Si", 0.6667, 0.5, 0.1112], ["Si", 0.8333, 0.8333, 0.1112], ["Si", 0.6667, 1.0, 0.1112], ["Si", 0.8333, 0.3333, 0.1112], ["Si", 0.0, 0.6667, 0.1112], ["Si", 0.0, 0.1667, 0.1112], ["C", 0.1667, 0.6667, 0.1251], ["C", 0.3333, 0.0, 0.1251], ["C", 0.1667, 0.1667, 0.1251], ["C", 0.3333, 0.5, 0.1251], ["C", 0.5, 0.8333, 0.1251], ["C", 0.5, 0.3333, 0.1251], ["C", 0.6667, 0.6667, 0.1251], ["C", 0.8333, 0.0, 0.1251], ["C", 0.6667, 0.1667, 0.1251], ["C", 0.8333, 0.5, 0.1251], ["C", 0.0, 0.8333, 0.1251], ["C", 0.0, 0.3333, 0.1251], ["Si", 0.1667, 0.6667, 0.1668], ["Si", 0.3333, 0.0, 0.1668], ["Si", 0.1667, 0.1667, 0.1668], ["Si", 0.3333, 0.5, 0.1668], ["Si", 0.5, 0.8333, 0.1668], ["Si", 0.5, 0.3333, 0.1668], ["Si", 0.6667, 0.6667, 0.1668], ["Si", 0.8333, 0.0, 0.1668], ["Si", 0.6667, 0.1667, 0.1668], ["Si", 0.8333, 0.5, 0.1668], ["Si", 0.0, 0.8333, 0.1668], ["Si", 0.0, 0.3333, 0.1668], ["C", 1.0, 0.5, 0.1806], ["C", 0.1667, 0.8333, 0.1806], ["C", 0.0, 0.0, 0.1806], ["C", 0.1667, 0.3333, 0.1806], ["C", 0.3333, 0.6667, 0.1806], ["C", 0.3333, 0.1667, 0.1806], ["C", 0.5, 0.5, 0.1806], ["C", 0.6667, 0.8333, 0.1806], ["C", 0.5, 1.0, 0.1806], ["C", 0.6667, 0.3333, 0.1806], ["C", 0.8333, 0.6667, 0.1806], ["C", 0.8333, 0.1667, 0.1806], ["Si", 1.0, 0.5, 0.2224], ["Si", 0.1667, 0.8333, 0.2224], ["Si", 0.0, 0.0, 0.2224], ["Si", 0.1667, 0.3333, 0.2224], ["Si", 0.3333, 0.6667, 0.2224], ["Si", 0.3333, 0.1667, 0.2224], ["Si", 0.5, 0.5, 0.2224], ["Si", 0.6667, 0.8333, 0.2224], ["Si", 0.5, 1.0, 0.2224], ["Si", 0.6667, 0.3333, 0.2224], ["Si", 0.8333, 0.6667, 0.2224], ["Si", 0.8333, 0.1667, 0.2224], ["C", 0.1667, 0.6667, 0.2364], ["C", 0.3333, 0.0, 0.2364], ["C", 0.1667, 0.1667, 0.2364], ["C", 0.3333, 0.5, 0.2364], ["C", 0.5, 0.8333, 0.2364], ["C", 0.5, 0.3333, 0.2364], ["C", 0.6667, 0.6667, 0.2364], ["C", 0.8333, 0.0, 0.2364], ["C", 0.6667, 0.1667, 0.2364], ["C", 0.8333, 0.5, 0.2364], ["C", 0.0, 0.8333, 0.2364], ["C", 0.0, 0.3333, 0.2364], ["H", 0.1667, 0.6667, 0.26], ["H", 0.3333, 0.0, 0.26], ["H", 0.1667, 0.1667, 0.26], ["H", 0.3333, 0.5, 0.26], ["H", 0.5, 0.8333, 0.26], ["H", 0.5, 0.3333, 0.26], ["H", 0.6667, 0.6667, 0.26], ["H", 0.8333, 0.0, 0.26], ["H", 0.6667, 0.1667, 0.26], ["H", 0.8333, 0.5, 0.26], ["H", 0.0, 0.8333, 0.26], ["H", 0.0, 0.3333, 0.26], ["O", 0.1009, 0.7486, 0.8038], ["O", 0.7067, 0.4069, 0.7255], ["O", 0.8789, 0.2093, 0.8225], ["Al", 0.3951, 0.4149, 0.7051], ["Al", 0.5164, 0.4353, 0.779], ["Al", 0.1072, 0.8935, 0.7786], ["O", 0.132, 0.479, 0.8089], ["O", 0.9508, 0.3489, 0.695], ["Al", 0.196, 0.4968, 0.8762], ["O", 0.0208, 0.5123, 0.6411], ["O", 0.138, 0.5013, 0.9144], ["O", 0.3021, 0.2288, 0.8558], ["Al", 0.9491, 0.3688, 0.8015], ["Al", 0.1731, 0.6617, 0.6574], ["O", 0.7665, 0.1922, 0.8711], ["O", 0.3374, 0.6945, 0.9637], ["O", 0.4759, 0.0377, 0.6453], ["Al", 0.7453, 0.7641, 0.7782], ["O", 0.4446, 0.8382, 0.7223], ["O", 0.3402, 0.1901, 0.9644], ["O", 0.3875, 0.45, 0.8022], ["O", 0.9339, 0.1478, 0.916], ["O", 0.237, 0.0101, 0.6866], ["O", 0.8135, 0.8285, 0.9189], ["Al", 0.6773, 0.4979, 0.6551], ["O", 0.8277, 0.7421, 0.7452], ["O", 0.5638, 0.0827, 0.823], ["Al", 0.1826, 0.1676, 0.9452], ["Al", 0.4127, 0.4147, 0.8436], ["Al", 0.083, 0.9027, 0.6642], ["O", 0.6579, 0.3391, 0.6418], ["O", 0.9835, 0.9655, 0.6419], ["O", 0.4564, 0.4105, 0.7415], ["Ta", 0.5166, 0.3427, 0.9334], ["O", 0.1404, 0.2983, 0.963], ["O", 0.8455, 0.1995, 0.9663], ["Al", 0.5912, 0.6825, 0.6691], ["Al", 0.2218, 0.9887, 0.7259], ["Al", 0.674, 0.1664, 0.9053], ["O", 0.4088, 0.7568, 0.8111], ["O", 0.5107, 0.9985, 0.9647], ["O", 0.0361, 0.9997, 0.9632], ["Al", 0.5648, 0.9239, 0.8041], ["Ta", 0.052, 0.2665, 0.677], ["Al", 0.6833, 0.6702, 0.9426], ["O", 0.6946, 0.151, 0.7255], ["O", 0.5374, 0.2122, 0.909], ["O", 0.2093, 0.3291, 0.7011], ["O", 0.8383, 0.698, 0.9635], ["O", 0.1314, 0.6063, 0.8607], ["O", 0.5306, 0.2761, 0.7758], ["O", 0.9773, 0.7852, 0.692], ["O", 0.8286, 0.9765, 0.8641], ["Ta", 0.8511, 0.3443, 0.7294], ["Ta", 0.07, 0.7279, 0.8438], ["O", 0.6847, 0.5802, 0.792], ["O", 0.0508, 0.749, 0.9157], ["Al", 0.2455, 0.7169, 0.7289], ["O", 0.8093, 0.399, 0.8177], ["O", 0.685, 0.8436, 0.693], ["O", 0.6311, 0.5228, 0.9164], ["O", 0.6765, 0.8252, 0.6407], ["Ta", 0.3124, 0.5813, 0.7923], ["Ta", 0.9719, 0.3198, 0.9359], ["O", 0.1542, 0.3235, 0.6408], ["Al", 0.1973, 0.073, 0.8343], ["Ta", 0.85, 0.6398, 0.7166], ["Al", 0.8122, 0.9699, 0.6647], ["Al", 0.5188, 0.2863, 0.7311], ["O", 0.6884, 0.5857, 0.6882], ["O", 0.5817, 0.7288, 0.759], ["O", 0.1964, 0.8333, 0.7466], ["O", 0.1848, 0.6688, 0.694], ["O", 0.3195, 0.3049, 0.9181], ["Al", 0.5243, 0.0133, 0.7357], ["Ta", 0.1722, 0.6913, 0.9343], ["O", 0.3132, 0.1708, 0.6393], ["O", 0.4581, 0.5992, 0.6977], ["O", 0.5713, 0.4128, 0.8392], ["O", 0.5286, 0.5249, 0.6421], ["O", 0.1235, 0.0204, 0.7514], ["Al", 0.4033, 0.1358, 0.6666], ["O", 0.3573, 0.5205, 0.8616], ["O", 0.9551, 0.0781, 0.6895], ["O", 0.166, 0.8181, 0.9653], ["O", 0.0992, 0.2979, 0.8743], ["O", 0.6284, 0.8017, 0.9614], ["O", 0.926, 0.8584, 0.7971], ["O", 0.6419, 0.9841, 0.9145], ["O", 0.9222, 0.325, 0.7649], ["Al", 0.5517, 0.7543, 0.722], ["O", 0.525, 0.5114, 0.964], ["O", 0.3282, 0.6732, 0.6411], ["O", 0.0434, 0.094, 0.8326], ["O", 0.7122, 0.8915, 0.8059], ["O", 0.6397, 0.3331, 0.9639], ["Al", 0.5003, 0.8623, 0.942], ["O", 0.0306, 0.5068, 0.9636], ["Al", 0.7382, 0.5196, 0.8242], ["Al", 0.4581, 0.107, 0.7936], ["Al", 0.9373, 0.1699, 0.8564], ["O", 0.8463, 0.1352, 0.6438], ["O", 0.3488, 0.8033, 0.9163], ["Al", 0.8744, 0.9395, 0.8258], ["O", 0.5126, 0.9943, 0.7739], ["O", 0.8237, 0.33, 0.9192], ["O", 0.1521, 0.814, 0.6407], ["O", 0.4615, 0.2952, 0.6917], ["O", 0.1548, 0.919, 0.8557], ["O", 0.265, 0.598, 0.7543], ["O", 0.8245, 0.6488, 0.639], ["Al", 0.727, 0.2248, 0.8363], ["Al", 0.9941, 0.8709, 0.9304], ["O", 0.9624, 0.5609, 0.7317], ["Al", 0.797, 0.971, 0.9034], ["Al", 0.2021, 0.2116, 0.8883], ["O", 0.4188, 0.0952, 0.7298], ["O", 0.871, 0.6561, 0.846], ["O", 0.1165, 0.0518, 0.9116], ["O", 0.2737, 0.0429, 0.8023]]}, "definitions": "The barrier for holes is the channel's valence edge less the insulator's, and that for electrons is the insulator's conduction edge less the channel's. By our own rule, the glass's valence edge passes over one filled level for every 20 anions, which in oxides usually puts it 0.2 to 0.7 eV under the highest, and with nitrogen can put it further. Its conduction edge passes over up to as many empty levels that are spread over fewer than ten atoms.", "run_times": ["r²SCAN and HSE06 on the channel's crystal (8 atoms): 8 s on 16 vCPUs (Intel Xeon).", "melt, quench and vibrations of the glass with PET-MAD, 6 runs (119 atoms): 1,177 to 2,408 s each on 4 vCPUs (AMD EPYC, Intel Xeon).", "r²SCAN relaxation of the glass in the DFT code, 6 runs (119 atoms): 113 to 443 s each on 16 vCPUs (AMD EPYC, Intel Xeon).", "levels of the glass in the DFT code, once with HSE06 and twice with dielectric-dependent PBE0, 6 runs (119 atoms): 193 to 352 s each on 16 vCPUs (AMD EPYC, Intel Xeon).", "melt and quench of the insulator on the channel with PET-MAD, 10 runs (288 atoms): 744 to 1,725 s each on 16 vCPUs (AMD EPYC, Intel Xeon).", "r²SCAN relaxation of the stack in the DFT code, 10 runs (384 atoms): 143 to 605 s each on 16 vCPUs (AMD EPYC, Intel Xeon)."]}